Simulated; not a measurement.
{"formula": "LiRa3IrO6", "space_group": "C2/c", "property": "magnetic ground state among collinear orders", "method": {"name": "r²SCAN", "program": "The DFT code, and the DFT code for spin–orbit coupling, in r²SCAN's locally collinear form", "known_error": "On insulators without a U in our tests, it told rightly whether a magnet has a net moment or is an antiferromagnet in 124 of 135, missed measured ordered moments by 0.4 μB on average, and gave an order to 9 of 22 that really have none."}, "notes": ["The moments are spins alone, and a site's is that within a sphere whose radius is about 0.4 of its atom's shortest bond. That holds only a third to three quarters of a 4d or 5d ion's spin.", "A label such as O2 counts that element's sites, in the structure's order.", "The values with spin–orbit coupling rest on a further run, with no atom moved and the spins started along c. All the others leave it out.", "Nearly all the compounds of Ra from which the hull is built are copies of like elements' compounds, so a missing competing phase is likelier than usual.", "With spin–orbit coupling a gap in r²SCAN is usually too narrow, so it needn't be nearer the real one than the gap without.", "The magnetic orders were compared without spin–orbit coupling, which is strong on Ir, and can change which is lowest."], "caution": "Some of these results are doubtful; see the notes after them.", "values": {"magnetic_order": "antiferromagnetic", "kind_of_order_is_decided_in_this_method": false, "net_moment_μB_per_formula_unit": 0.0, "site_moments_μB": {"Ir": [0.8, -0.8], "O2": [0.05, -0.05], "O3": [0.19, -0.19], "O1": [0.05, -0.05]}, "with_spin_orbit": {"sizes_of_spin_moments_μB": {"Ir": 0.74, "O": {"from": 0.06, "to": 0.18}}, "net_spin_moment_μB_per_formula_unit": 1.64}, "without_it_on_the_same_k_points": {"sizes_of_spin_moments_μB": {"Ir": 0.81, "O": {"from": 0.05, "to": 0.19}}, "net_spin_moment_μB_per_formula_unit": 0.0}, "list_of_orders_from_another_structure_or_filling": [{"order": "spins opposed in none of the Ir–Ir pairs at 5.83 Å, 2/3 at 6.32 Å and 2/3 at 7.16 Å", "energy_meV_per_magnetic_atom": -1.1}, {"order": "parallel spins", "energy_meV_per_magnetic_atom": 0}, {"order": "spins opposed in half of the Ir–Ir pairs at 5.83 Å, half at 6.32 Å and 1/3 at 7.16 Å", "energy_meV_per_magnetic_atom": 21}, {"order": "spins opposed in half of the Ir–Ir pairs at 5.83 Å, half at 6.32 Å and all at 7.16 Å", "energy_meV_per_magnetic_atom": 22}, {"order": "spins opposed in all of the Ir–Ir pairs at 5.83 Å, 1/3 at 6.32 Å and 2/3 at 7.16 Å", "energy_meV_per_magnetic_atom": 28}, {"order": "the ground state's order (spins opposed in all of the Ir–Ir pairs at 5.83 Å, all at 6.32 Å and none at 7.16 Å)", "energy_meV_per_magnetic_atom": 59}]}, "structure": {"cell": {"a": 10.001, "b": 10.431, "c": 7.041, "beta": 95.24}, "sites": [["Li", "4e", 0, 0.7378, 0.25], ["Ra", "4e", 0, 0.395, 0.25], ["Ra", "8f", 0.1752, 0.0701, 0.3933], ["Ir", "4c", 0.25, 0.25, 0], ["O", "8f", 0.0708, 0.1644, 0.0328], ["O", "8f", 0.139, 0.4032, 0.904], ["O", "8f", 0.2342, 0.1867, 0.7403]], "relaxed_in": "r²SCAN", "starting_structure": "a guess, made by putting other elements into another crystal's structure, with its cell estimated from like compounds, by learned potentials and a fit to DFT's volumes"}, "ground_state": {"method": "r²SCAN", "program": "The DFT code, and the DFT code for spin–orbit coupling, in r²SCAN's locally collinear form", "energy_above_hull_meV_per_atom": 0}, "notes_on_the_results": {"notes": ["By their coarse meshes of k-points, the list's energies can be several meV off.", "The runs in the list of orders had another structure, spin state or filling of the orbitals than the ground state, so their energies don't measure the coupling of its spins.", "The crystal's relaxation began in space group R-3c with 22 atoms in the primitive cell, and didn't keep that symmetry.", "The magnetic order is undecided, since the lowest states are too close to rank with confidence. One of them has a net moment of 2.0 μB per formula unit, and the values are for another. Spins are opposed in all of the Ir–Ir pairs at 5.85 Å and in all at 6.29 Å. The spins form alternating (110) layers, 3.6 Å apart.", "This is the lowest state found from nine collinear starts. The list's distances and energies, per Ir, are from rougher runs with fewer k-points, on the structure to which parallel spins first relaxed. With the two compared states relaxed and with the full k-points, this state lies 0.5 meV per Ir below parallel spins. The order that is lowest in the list ends 1.3 meV per Ir above this one. The gap depends on the order: in r²SCAN and on the same k-points, another state, with a net moment of 2.0 μB per formula unit, has a gap that is 0.28 eV narrower. The list leaves out the state without moments, which lies at +328.", "This order ends lower than in the list, after a relaxation that strains the crystal by up to 1.8% and shifts atoms by up to 0.13 Å.", "Parallel spins gain 58 meV per Ir on leaving the crystal's symmetry, under which the electrons share a degenerate level's orbitals equally. That comes from filling some of those orbitals rather than others, together with the distortion, and mostly from the filling if the atoms hardly move. The comparison of the orders allows for it.", "Without a U, the gap in r²SCAN of a compound with moments on an open d shell can be several times too narrow.", "By the formula's charges, its Ir has four 5d electrons, and in an octahedron spin–orbit coupling usually leaves such an ion with no moment (J = 0). So the real crystal may well have no moments on Ir, and no order of them. In our tests K₂OsBr₆ and Ba₂YIrO₆ kept their moments even with the coupling, though both are really non-magnetic (Warzanowski et al., doi:10.1103/PhysRevB.108.125120, 2023; and Hammerath et al., arXiv:1707.06027, 2017).", "The two runs' gaps are 0.28 eV with the coupling and 0.41 eV without it. The gap with the coupling is given as it stands, so its difference from the ground state's own gap includes the change of PAW data. With the coupling, single spins ended up to 70° from their starting order and axis, so its changes include that.", "With spin–orbit coupling, Ir's spin density can point many ways within each atom, and r²SCAN has no unique form for that. The run with it takes the locally collinear form, which follows the spin's direction at each point. The gap and Ir's spin can depend strongly on that choice, and on the code. The projected form, which is the DFT code's default and takes only the spin along one axis, tends to give narrower gaps, and the multicollinear form wider ones. None is known to be the most accurate.", "The integral of the spin density's size, whatever its direction, is 1.93 μB per formula unit with the coupling and 2.03 without it."]}}